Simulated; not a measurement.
{"formula": "BaSr4Ga2", "space_group": "Cmmm", "property": "Bader charges", "method": {"name": "r²SCAN, with Bader's analysis of the density", "program": "our DFT code", "known_error": "In our tests on over 100 crystals, our DFT code's and VASP's mean charges of an element differed by 0.01 e in the median, and by about 0.3 e at most, in perchlorates, where our DFT code's match a calculation with all the electrons."}, "notes": ["A Bader charge is not an oxidation state: in a salt it's usually smaller, and in an alloy it also counts how the atoms share the space.", "Our own script averages the atoms' charges, and gives any maximum of the density on a bond between two like atoms of a non-metal or metalloid to those atoms.", "Electrons between the atoms, as in an electride, count as an atom's unless the density has a maximum there."], "caution": "Some of these results are doubtful; see the notes after them.", "values": {"mean_charges_e": {"Ba": null, "Sr": null, "Ga": -1.63}, "mean_basin_volumes_Å3": {"Ba": 39.4, "Sr": 35.6, "Ga": 49.8}, "electrons_outside_the_atoms_per_formula_unit": null}, "structure": {"cell": {"a": 5.463, "b": 19.607, "c": 5.497}, "sites": [["Ba", "2a", 0, 0, 0], ["Sr", "4i", 0, 0.3378, 0], ["Sr", "4j", 0, 0.1599, 0.5], ["Ga", "4j", 0, 0.4382, 0.5]], "relaxed_in": "r²SCAN", "starting_structure": "a calculated one from the Alexandria database"}, "ground_state": {"method": "r²SCAN", "program": "our DFT code", "energy_above_hull_meV_per_atom": 98, "magnetic_order": "antiferromagnetic"}, "notes_on_the_results": {"notes": ["The density has maxima away from the nuclei, whose 0.63 electrons per formula unit belong to no atom.", "Some are so faint that a small change of the density could remove them. Ba has +0.94 e with them and about +0.81 without and Sr has +0.74 e with them and about +0.61 without, so these charges are not settled.", "The basins leave out 4% of the cell, where the density is under 0.001 electrons per bohr³ or belongs to no atom.", "The remaining notes are on the crystal's structure and ground state.", "DFT often gives a metal weak moments that the real one lacks, so this one's may not be real."]}, "run_times": {"this_property": ["Our DFT code, r²SCAN single point with Bader charges (14 atoms, 168 k-points, spin-polarised): 1.8 min on 16 vCPUs (Intel Xeon)."]}}